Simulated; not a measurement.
{"formula": "SrInBi4", "space_group": "Cmcm", "property": "relaxed structure and formation energy", "method": {"name": "r²SCAN+rVV10", "program": "dft"}, "notes": ["A learned potential took the relaxation's first steps, and DFT finished it. No distortion of lower symmetry was looked for, except any that an order of spins or orbitals brings, so the crystal may be unstable against one.", "The hull is built from a list of measured and predicted phases of these elements, in the same method. Most of those were relaxed by a learned potential and then loosely by DFT, which in a few left the potential's cell as it was.", "Without spin–orbit coupling, which lowers free atoms of Tl, Pb, Bi and Po, the cohesive energy is too high.", "The states at the Fermi level are averaged over about 0.1 eV.", "A label such as Bi1 counts that element's sites, in the structure's order.", "The formation energy is relative to fcc Sr (ferromagnetic in r²SCAN+rVV10, unlike the real metal; the moments lower that metal by about 8 meV per Sr atom), fcc In and rhombohedral Bi.", "Our list of phases has no other structure of this formula, so none was compared."], "caution": "Some of these results are doubtful; see the notes after them.", "values": {"formation_energy_eV_per_atom": -0.261, "energy_above_hull_meV_per_atom": 120, "cohesive_energy_eV_per_atom": 2.72, "band_gap_eV": 0.0, "states_at_fermi_level_per_eV_per_atom": 0.61, "unenhanced_sommerfeld_coefficient_mJ_per_K2_per_mol_of_atoms": 1.45, "density_g_per_cm3": 8.72, "volume_Å3_per_atom": 32.95, "magnetic_order": "none", "formation_energy_with_spin_orbit_eV_per_atom": -0.265, "band_gap_with_spin_orbit_eV": 0.0, "states_at_fermi_level_with_spin_orbit_per_eV_per_atom": 0.58, "dimensions_of_bonding": 3, "is_polar": false, "nearest_neighbours_Å": {"Bi–Bi": 3.05, "In–Bi": 3.4, "Sr–In": 3.42}, "neighbours": {"Sr": "2 In at 3.42 Å and 8 Bi (2 at 3.57, 2 at 3.60 and 4 at 3.68 Å) [4 more Bi at 4.30 Å]", "In": "8 Bi (2 at 3.40, 2 at 3.46 and 4 at 3.53 Å) and 2 Sr at 3.42 Å", "Bi1": "3 Bi (1 at 3.14, 1 at 3.15 and 1 at 3.70 Å), 3 In (1 at 3.40 and 2 at 3.53 Å) and 3 Sr (1 at 3.60 and 2 at 3.68 Å)", "Bi2": "4 Bi (1 at 3.05, 1 at 3.15 and 2 at 3.18 Å), 1 In at 3.46 Å and 1 Sr at 3.57 Å"}, "lowest_mixture_of_other_formulas": [{"formula": "Bi", "share_of_atoms": 0.417}, {"formula": "SrIn2Bi2", "space_group": "P6_3/mmc", "share_of_atoms": 0.312, "formation_energy_eV_per_atom": -0.474, "structure_is_by_analogy": true}, {"formula": "Sr5In2Bi6", "space_group": "Pbam", "share_of_atoms": 0.271, "formation_energy_eV_per_atom": -0.859, "structure_is_from": "the Materials Project"}], "energy_above_that_mixture_meV_per_atom": 120}, "structure": {"cell": {"a": 6.846, "b": 18.488, "c": 6.248}, "sites": [["Sr", "4c", 0, 0.0996, 0.25], ["In", "4c", 0, 0.5952, 0.25], ["Bi", "8g", 0.2297, 0.4324, 0.25], ["Bi", "8g", 0.2771, 0.2631, 0.25]], "relaxed_in": "r²SCAN+rVV10", "before_relaxation": {"source": "a calculated one from the Alexandria database", "space_group": "Cmcm", "cell": {"a": 6.929, "b": 20.672, "c": 5.544}, "sites": [["Sr", "4c", 0, 0.1239, 0.25], ["In", "4c", 0, 0.625, 0.25], ["Bi", "8g", 0.2355, 0.4575, 0.25], ["Bi", "8g", 0.2366, 0.2931, 0.25]]}}, "notes_on_the_results": {"notes": ["The values with spin–orbit coupling rest on a further run, with no atom moved. All the others leave it out. The coupling's change in the states at the Fermi level is only rough, above all near a band's edge, since its tetrahedra aren't corrected for the bands' curvature.", "The crystal's relaxation moved far from the starting structure.", "No lower state came from starting with parallel or opposed spins."], "on_the_method": {"known_error": "On compounds with a large volume per atom in our tests, it missed measured formation enthalpies by 0.06 eV per atom and volumes by 1.7% on average. Its competing phases and elements may have used any of our builds. Put on one zero, their energies agreed within 0.13 meV per atom in nine of ten, but about one magnetic run in fifty ended in another state."}}, "run_times": {"relaxation_and_ground_state": ["The learned potential PET-MAD, first guess at the structure, which DFT may not use (12 atoms): 14 s on 4 vCPUs (AMD EPYC).", "r²SCAN+rVV10 single point, 3 runs (12 atoms): from 19 s (90 k-points, light settings) to 23 s (24 k-points, spin-polarised) on 4 vCPUs (Intel Xeon), summing to 63 s.", "r²SCAN+rVV10 single point, 8 runs: from 6 s (12 atoms, 216 k-points) to 57 s (24 atoms, 50 k-points, spin-polarised, light settings) on 16 vCPUs, summing to 2.5 min.", "r²SCAN+rVV10 relaxation, 3 runs (12 atoms): from 13 s (216 k-points, 5 steps) to 23 s (96 k-points, 15 steps) on 16 vCPUs, summing to 52 s.", "r²SCAN+rVV10 single point with band energies (12 atoms, 144 k-points, bands at 116 k-points): 10 s on 16 vCPUs (AMD EPYC).", "r²SCAN+rVV10 single point with density of states (12 atoms, 75 k-points, 600-point k-mesh for the density of states): 10 s on 16 vCPUs (AMD EPYC).", "r²SCAN+rVV10+SOC single point with density of states (12 atoms, 75 k-points, 600-point k-mesh for the density of states): 38 s on 16 vCPUs (AMD EPYC).", "Together these used 74 vCPU-minutes."]}}